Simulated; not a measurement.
{"formula": "Ca3Ga2Ge4O14", "space_group": "C2", "property": "Seebeck coefficient against doping and temperature", "of": {"carriers": "electrons"}, "method": {"name": "Boltzmann equation at a constant relaxation time, on r²SCAN's bands with spin–orbit coupling", "program": "The DFT code and BoltzTraP2 26.3.1", "known_error": "In our only tests with gaps over 1 eV in r²SCAN, on three oxides and TiCoSb, whose gaps reach 2.2 eV, it fell short of all 14 measured coefficients, typically by a third."}, "notes": ["BoltzTraP2 interpolated the bands from 144 k-points that symmetry leaves distinct, and misses further points near the edges by about 1 meV.", "Each mass is that of one parabolic band with as many electrons and the same conductivity or Seebeck coefficient.", "The values without an axis are for grains of all orientations side by side. In so low a symmetry the axes are the conductivity's principal ones, which are found anew at each doping and temperature.", "While one sign of carrier conducts, the coefficient depends on how the relaxation time changes with energy, and not on its length. The second set of values has scattering in proportion to the density of states, which in doped crystals missed measurements by more, nearly always falling short, and sometimes had the wrong sign.", "The highest power factor is sought among the dopings of 10¹⁷ to 10²¹ per cm³ that give the coefficient the carriers' own sign, and leave the Fermi level within 0.5 eV of the gap.", "Doping only moves the Fermi level in the static crystal's bands, which is crude at 10²¹ per cm³. Phonon drag and polarons are left out, and whether the crystal can be so doped or so heated isn't calculated.", "The remaining notes are on the crystal's structure and ground state.", "The gap in r²SCAN is typically 20 to 30% too narrow, by our tests."], "caution": "Some of these results are doubtful; see the notes after them.", "structure": {"cell": {"a": 13.868, "b": 8.166, "c": 4.97, "beta": 91.39}, "sites": [["Ca", "2a", 0, 0, 0], ["Ca", "4c", 0.2137, 0.3821, 0.9998], ["Ga", "4c", 0.1141, 0.7143, 0.4829], ["Ge", "2a", 0, 0.5912, 0], ["Ge", "2b", 0, 0.345, 0.5], ["Ge", "4c", 0.1688, 0.0919, 0.4663], ["O", "4c", 0.0351, 0.7608, 0.7634], ["O", "4c", 0.0681, 0.4384, 0.7556], ["O", "4c", 0.0713, 0.2045, 0.3127], ["O", "4c", 0.1095, 0.5579, 0.2168], ["O", "4c", 0.1539, 0.9033, 0.2997], ["O", "4c", 0.1651, 0.089, 0.8101], ["O", "4c", 0.2308, 0.6812, 0.6817]], "relaxed_in": "r²SCAN", "starting_structure": "a calculated one from the Materials Project"}, "values": {"net_doping_per_cm3": [1e+18, 1e+19, 1e+20, 1e+21], "seebeck_coefficient_microvolt_per_K": {"300 K": [-372, -185, -55, null], "600 K": [-463, -268, -103, null], "900 K": [-516, -320, -142, null]}, "seebeck_coefficient_with_scattering_by_density_of_states_microvolt_per_K": {"300 K": [-323, -143, -33, null], "600 K": [-413, -221, -68, null], "900 K": [-465, -270, -99, null]}, "seebeck_coefficient_by_axis_microvolt_per_K": {"best conducting": {"300 K": [-372, -185, -55, null], "600 K": [-462, -268, -103, null], "900 K": [-516, -320, -142, null]}, "second": {"300 K": [-372, -185, -55, null], "600 K": [-463, -268, -103, null], "900 K": [-517, -320, -142, null]}, "third": {"300 K": [-372, -185, -55, null], "600 K": [-463, -268, -103, null], "900 K": [-516, -320, -142, null]}}, "conductivity_over_relaxation_time_1e18_per_ohm_m_s": {"300 K": [0.071, 0.7, 6.6, null], "600 K": [0.069, 0.68, 6.5, null], "900 K": [0.066, 0.66, 6.3, null]}, "conductivity_over_relaxation_time_by_axis_1e18_per_ohm_m_s": {"best conducting": {"300 K": [0.074, 0.73, 6.8, null], "600 K": [0.071, 0.71, 6.7, null], "900 K": [0.069, 0.68, 6.5, null]}, "second": {"300 K": [0.07, 0.69, 6.5, null], "600 K": [0.068, 0.67, 6.4, null], "900 K": [0.065, 0.65, 6.2, null]}, "third": {"300 K": [0.069, 0.69, 6.4, null], "600 K": [0.067, 0.67, 6.3, null], "900 K": [0.065, 0.64, 6.2, null]}}, "fermi_level_above_the_conduction_band_bottom_eV": {"300 K": [-0.04, 0.03, 0.19, null], "600 K": [-0.15, -0.02, 0.18, null], "900 K": [-0.27, -0.09, 0.16, null]}, "conductivity_mass_in_electron_masses": {"300 K": [0.4, 0.4, 0.43, null], "600 K": [0.41, 0.41, 0.44, null], "900 K": [0.43, 0.43, 0.45, null]}, "seebeck_mass_in_electron_masses": {"300 K": [0.39, 0.39, 0.4, null], "600 K": [0.39, 0.39, 0.4, null], "900 K": [0.4, 0.4, 0.41, null]}, "highest_power_factor_over_relaxation_time_1e10_W_per_m_K2_s": {"300 K": 2.6, "600 K": 7.1, "900 K": 13}, "doping_at_that_power_factor_per_cm3": {"300 K": 2e+19, "600 K": 6e+19, "900 K": 1e+20}, "seebeck_coefficient_at_that_power_factor_microvolt_per_K": {"300 K": -131, "600 K": -136, "900 K": -135}, "gap_of_these_bands_eV": 3.95}, "ground_state": {"method": "r²SCAN", "program": "dft", "energy_above_hull_meV_per_atom": 31, "magnetic_order": "none"}, "notes_on_the_results": {"notes": ["The bands have a gap of 3.95 eV, against a gap of 3.95 eV without spin–orbit coupling.", "Within 0.3 eV of their bottom, the conduction bands have minima at Γ (one valley).", "A null Seebeck coefficient at one doping is where the Fermi level would lie over 0.5 eV beyond the gap, which wasn't calculated."]}, "run_times": {"this_property": ["r²SCAN+SOC single point with band energies, 3 runs (23 atoms, 36 k-points): from 62 s (bands at 84 k-points) to 78 s (bands at 46 k-points) on 16 vCPUs, summing to 3.6 min.", "BoltzTraP2, band interpolation and Boltzmann transport (23 atoms, 28 bands, 144 irreducible k-points): 19 s on 4 vCPUs (Intel Xeon).", "BoltzTraP2, band interpolation and search for valleys (23 atoms, 28 bands, 144 irreducible k-points): 5 s on 4 vCPUs (Intel Xeon).", "Together these used 59 vCPU-minutes."]}}